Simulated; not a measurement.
{"formula": "RaSeO3", "space_group": "P2_1/m", "property": "electric field gradients and quadrupole couplings", "method": {"name": "r²SCAN", "program": "dft", "known_error": "In our tests on 74 crystals, 83 quadrupole couplings of various elements lay typically 10% from the measured ones, and within 25% four times in five, though small ones can be far off."}, "notes": ["The gradients are for atoms at rest. Vzz is the tensor's principal value of largest size. A coupling is the size of eQVzz/h, for the isotope's tabulated quadrupole moment Q (Stone, IAEA, INDC(NDS)-0833, 2021). A site's number counts its element's sites in the structure's order.", "We haven't compared a gradient at Ra with measurement, so the known error doesn't cover it.", "The values leave out spin–orbit coupling.", "The remaining notes are on the crystal's structure and ground state.", "Nearly all the compounds of Ra from which the hull is built are copies of like elements' compounds, so a missing competing phase is likelier than usual.", "The gap in r²SCAN is typically 20 to 30% too narrow, by our tests."], "values": {"sites": {"Ra": {"Vzz_1e21_V_per_m2": -13.4, "asymmetry": 0.21}, "Se": {"Vzz_1e21_V_per_m2": -34.3, "asymmetry": 0.03}, "O1": {"Vzz_1e21_V_per_m2": 13.5, "asymmetry": 0.18, "Vzz_axis": "towards a neighbouring Se", "isotope": "17O", "quadrupole_coupling_size_MHz": 8.33, "highest_NQR_line_MHz": 2.48}, "O2": {"Vzz_1e21_V_per_m2": 13.5, "asymmetry": 0.08, "Vzz_axis": "towards a neighbouring Se", "isotope": "17O", "quadrupole_coupling_size_MHz": 8.37, "highest_NQR_line_MHz": 2.51}}}, "structure": {"cell": {"a": 4.838, "b": 5.765, "c": 7.051, "beta": 107.38}, "sites": [["Ra", "2e", 0.1561, 0.25, 0.2903], ["Se", "2e", 0.4327, 0.25, 0.8363], ["O", "2e", 0.7977, 0.25, 0.8785], ["O", "4f", 0.3251, 0.0209, 0.6796]], "relaxed_in": "r²SCAN", "starting_structure": "a guess, made by putting other elements into another crystal's structure, with its cell estimated from like compounds, by learned potentials and a fit to DFT's volumes"}, "ground_state": {"method": "r²SCAN", "program": "dft", "energy_above_hull_meV_per_atom": 0, "magnetic_order": "none"}, "notes_on_the_results": {"notes": ["By Löwdin's projections, O1's p orbital along the axis of Vzz holds 1.40 electrons, and the two across it 1.78 each on average; O2's p orbital along the axis of Vzz holds 1.40 electrons, and the two across it 1.78 each on average. These counts move charge from anions to cations, so they compare only between sites with like neighbours, and to about 0.03 electron. In our tests such counts followed large changes of a gradient, but not always those of about 10%."]}, "run_times": {"this_property": ["r²SCAN single point with electric field gradients (10 atoms, 200 k-points): 27 s on 4 vCPUs (Intel Xeon).", "r²SCAN single point (10 atoms, 200 k-points): 30 s on 4 vCPUs (Intel Xeon).", "Together these used 3.8 vCPU-minutes."]}}